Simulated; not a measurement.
{"formula": "TmMnGe", "space_group": "Pnma", "property": "relaxed structure and formation energy", "method": {"name": "r²SCAN", "program": "our DFT code", "known_error": "On magnetic metals in our tests, it missed measured formation enthalpies by 0.08 eV per atom and volumes by 2% on average. Its competing phases and elements may have used any of our builds. Put on one zero, their energies agreed within 0.13 meV per atom in nine of ten, but about one magnetic run in fifty ended in another state."}, "notes": ["The hull is built from a list of measured and predicted phases of these elements, in the same method. Most of those were relaxed by a learned potential and then loosely by DFT, which in a few left the potential's cell as it was.", "The states at the Fermi level are averaged over about 0.1 eV.", "Tm is calculated as trivalent, with its 4f electrons held in the core, so their moment and levels are left out. Its PAW file is pslibrary's, regenerated with an added f projector that was set by agreement with VASP.", "Holding 4f in the core leaves false steps in formation energy from one lanthanide to the next. The energy above the hull mostly cancels these steps. A frozen 4f shell overstates the lanthanides' contraction.", "r²SCAN can give a metal moments that are too large, or that the real one lacks, and can choose the wrong order.", "r²SCAN's large moments on Mn made several metals' volumes over 5% too large in our tests."], "caution": "Some of these results are doubtful; see the notes after them.", "values": {"formation_energy_eV_per_atom": -0.71, "energy_above_hull_meV_per_atom": 0, "band_gap_eV": 0.0, "states_at_fermi_level_per_eV_per_atom": 0.56, "unenhanced_sommerfeld_coefficient_mJ_per_K2_per_mol_of_atoms": 1.33, "density_g_per_cm3": 8.57, "volume_Å3_per_atom": 19.14, "magnetic_order_without_4f_moments": "antiferromagnetic", "kind_of_order_is_decided_in_this_method": true, "net_moment_without_4f_moments_μB_per_formula_unit": 0.0, "dimensions_of_bonding": 3, "is_polar": false, "nearest_neighbours_Å": {"Mn–Ge": 2.61, "Tm–Ge": 2.93}, "neighbours": {"Tm": "5 Ge (2 at 2.93 and 3 at 2.95 Å), 6 Mn (3 at 3.16, 2 at 3.23 and 1 at 3.35 Å) and 4 Tm (2 at 3.58 and 2 at 3.65 Å)", "Mn": "4 Ge (2 at 2.61, 1 at 2.64 and 1 at 2.72 Å), 2 Mn at 2.95 Å and 6 Tm (3 at 3.16, 2 at 3.23 and 1 at 3.35 Å)", "Ge": "4 Mn (2 at 2.61, 1 at 2.64 and 1 at 2.72 Å) and 5 Tm (2 at 2.93 and 3 at 2.95 Å)"}, "lowest_mixture_of_other_formulas": [{"formula": "Tm3Mn2Ge3", "space_group": "Cmcm", "share_of_atoms": 0.889, "formation_energy_eV_per_atom": -0.78, "structure_is_by_analogy": true}, {"formula": "Mn", "share_of_atoms": 0.111}], "energy_above_that_mixture_meV_per_atom": -17}, "measured": ["Measured at an unlisted temperature: a = 6.949 Å, b = 4.056 Å and c = 8.066 Å (Klosek et al., Journal of Magnetism and Magnetic Materials 256, 69, 2003; COD 1533959). The relaxed volume is 1.1% larger. In the measured cell, the relaxed fractional coordinates put every atom within 0.14 Å of its measured place. One Mn atom's 2 nearest Mn in the measured crystal lie at a mean of 3.15 Å, and in the relaxed one the same atoms lie at a mean of 2.95 Å. Either the calculation or the measurement may be at fault, since published coordinates are often much less sure than the cell.", "Measured: volume 18.95 Å³/atom (diffraction)."], "structure": {"cell": {"a": 6.948, "b": 4.082, "c": 8.1}, "sites": [["Tm", "4c", 0.0306, 0.25, 0.1799], ["Mn", "4c", 0.1371, 0.25, 0.5592], ["Ge", "4c", 0.265, 0.25, 0.8763]], "relaxed_in": "r²SCAN", "before_relaxation": {"source": "a measured one from the Crystallography Open Database", "space_group": "Pnma", "cell": {"a": 6.949, "b": 4.056, "c": 8.066}, "sites": [["Tm", "4c", 0.021, 0.25, 0.175], ["Mn", "4c", 0.156, 0.25, 0.565], ["Ge", "4c", 0.271, 0.25, 0.865]]}}, "notes_on_the_results": {"notes": ["DFT reaches this structure both by itself and after a learned potential has taken the relaxation's first steps. No distortion of lower symmetry was looked for, except any that an order of spins or orbitals brings, so the crystal may be unstable against one.", "The formation energy is relative to hcp Tm (taken without spin, though weak 5d moments would lower that metal by about 25 meV per atom in r²SCAN with 4f frozen), antiferromagnetic δ-Mn (lower in r²SCAN than its usual form) and diamond Ge.", "Another structure of this formula, a measured one (COD 1533948) in space group P-62m, lies 13 meV per atom above the crystal.", "The relaxed crystal is itself among the listed phases, one from the Materials Project, and the Materials Project or the COD lists a sample in its space group.", "In its magnetic order, a distortion strains the crystal by up to 1.1% and shifts atoms by up to 0.03 Å, which is averaged out in the structure that is given."]}, "run_times": {"relaxation_and_ground_state": ["The learned potential PET-OMat, first guess at the structure, which DFT may not use (12 atoms): 6 s on 4 vCPUs (AMD EPYC).", "Our DFT code, r²SCAN single point, 6 runs (spin-polarised): from 9 s (12 atoms, 54 k-points) to 2.1 min (24 atoms, 192 k-points) on 4 vCPUs, summing to 5.5 min.", "Our DFT code, r²SCAN single point, 9 runs (spin-polarised): from 9 s (12 atoms, 200 k-points, light settings) to 53 s (24 atoms, 96 k-points, light settings) on 16 vCPUs, summing to 2.6 min.", "Our DFT code, r²SCAN single point, 8 runs (24 atoms, spin-polarised): from 3 s (90 k-points, light settings) to 4 s (192 k-points) on one H100 GPU, summing to 28 s.", "Our DFT code, r²SCAN relaxation, 3 runs (spin-polarised): from 5 s (12 atoms, 168 k-points, 6 steps) to 6 s (24 atoms, 84 k-points, 7 steps) on one H100 GPU, summing to 15 s.", "Our DFT code, r²SCAN relaxation, 3 runs (12 atoms, spin-polarised): from 41 s (72 k-points, 5 steps) to 5.6 min (168 k-points, 8 steps) on 4 vCPUs (Intel Xeon), summing to 8.5 min.", "Our DFT code, r²SCAN relaxation (24 atoms, 90 k-points, spin-polarised, 6 steps): 45 s on 16 vCPUs (Intel Xeon).", "Our DFT code, r²SCAN single point with band energies (24 atoms, 192 k-points, bands at 153 k-points, spin-polarised): 6 s on one H100 GPU.", "Together these used 1.8 vCPU-hours and 50 s of an H100."]}}